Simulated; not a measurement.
{"formula": "Y2Au7Al12", "space_group": "P-3", "property": "Mössbauer parameters", "of": {"nucleus": "197Au"}, "method": {"name": "r²SCAN", "program": "dft", "known_error": "Those of linear gold(I) were 11 to 38% too small, and those of square-planar gold(III) up to 1.9 mm/s off, most of all where the measured one is near zero."}, "notes": ["Spin–orbit coupling is left out, which can move the gradients at and beside Au. In our tests it moved some heavy elements' by next to nothing, and Bi's in Bi₂Se₃ by over half.", "The line was fitted to shifts from −1.47 to +2.45 mm/s, so one outside that range may be further off."], "caution": "Some of these results are doubtful; see the notes after them.", "values": {"sites": {"Au1": {"isomer_shift_mm_per_s": null, "quadrupole_splitting_mm_per_s": 3.39, "Vzz_1e21_V_per_m2": 31.9, "asymmetry": 0, "Vzz_axis": "along c"}, "Au2": {"isomer_shift_mm_per_s": null, "quadrupole_splitting_mm_per_s": -0.52, "Vzz_1e21_V_per_m2": -4.54, "asymmetry": 0.72, "Vzz_axis": "at 36° to its shortest bond (to Al)"}}}, "structure": {"cell": {"a": 10.461, "c": 4.023}, "sites": [["Y", "2d", "1/3", "2/3", 0.2345], ["Au", "1a", 0, 0, 0], ["Au", "6g", 0.1255, 0.4152, 0.7356], ["Al", "6g", 0.0507, 0.6161, 0.751], ["Al", "6g", 0.1117, 0.8448, 0.2354]], "relaxed_in": "r²SCAN", "starting_structure": "a calculated one from the Alexandria database"}, "ground_state": {"method": "r²SCAN", "program": "dft", "energy_above_hull_meV_per_atom": 62, "magnetic_order": "none"}, "notes_on_the_results": {"notes": ["The parameters are for atoms at rest. Velocities are for the γ ray of 77.3 keV. The splitting has the sign of eQVzz, for the ground level's tabulated quadrupole moment Q of +547 mb (Stone, IAEA, INDC(NDS)-0833, 2021). A site's number counts its element's sites in the structure's order.", "At Au1 the isomer shift comes out as +6.21 mm/s.", "At Au2 the isomer shift comes out as +5.33 mm/s.", "At Au2, a coarser mesh of k-points changes the quadrupole splitting by 0.05 mm/s.", "By Löwdin's projections in the DFT code, Au1's d orbitals hold 9.56 electrons, and dxy + dx²−y² − (dxz + dyz)/2 − dz² is −0.10, with z along the axis of Vzz; Au2's d orbitals hold 9.51 electrons, and dxy + dx²−y² − (dxz + dyz)/2 − dz² is +0.02, with z along the axis of Vzz. These counts move charge from anions to cations, so they compare only between sites with like neighbours, and to about 0.03 electron. A positive imbalance makes Vzz more positive, but uneven p orbitals, which aren't counted, often outweigh it.", "The isomer shift is against a source in Pt, from the density at the nucleus by a straight line that is fitted to the measured shifts of 12 sites. It misses those by nearly a fifth of their range, so the shift isn't given as a value."]}, "run_times": {"this_property": ["r²SCAN single point with electric field gradients (21 atoms, 468 k-points): 3.1 min on 4 vCPUs (Intel Xeon).", "r²SCAN single point with electric field gradients on a coarser k-mesh as a check (21 atoms, 300 k-points): 50 s on 4 vCPUs (Intel Xeon).", "r²SCAN single point (21 atoms, 300 k-points): 34 s on 16 vCPUs (AMD EPYC).", "Together these used 25 vCPU-minutes."]}}